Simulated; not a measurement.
{"formula": "Ba2TaN3", "space_group": "C2/c", "property": "dielectric response", "method": {"name": "r²SCAN perturbation theory, at 0 K", "program": "dft"}, "notes": ["The indices and the reflectance, at normal incidence, hold well below the gap and above the vibrations, and the polarisability is by Clausius and Mossotti's relation. A single permittivity is a mean over directions, and the single index and the reflectance follow from the mean electronic permittivity. The principal indices are listed lowest first, and the birefringence is their spread.", "Tensors have x along a and y in the plane of a and b, and a Born tensor is that of the atom at its site's listed position, with a row for each direction of the field. An element's sites are numbered in the structure's order.", "The listed frequencies are harmonic, at Γ and transverse, with each degenerate set given once. Stability away from Γ wasn't calculated.", "The values leave out spin–orbit coupling.", "The remaining notes are on the crystal's structure and ground state.", "One of its competing phases is an azide, and r²SCAN makes azides too stable beside N₂. So an azide can seem stable though the real one would release energy by giving off N₂.", "The gap in r²SCAN is typically 20 to 30% too narrow, by our tests."], "caution": "Some of these results are doubtful; see the notes after them.", "values": {"static_permittivity": 18.6, "electronic_permittivity": 5.68, "ionic_permittivity": 12.9, "refractive_index": 2.38, "principal_refractive_indices": [2.354, 2.383, 2.414], "birefringence": 0.06, "reflectance_below_the_gap": 0.167, "electronic_polarisability_Å3_per_formula_unit": 17.7, "static_permittivity_tensor": [[20.7, 0, -0.6], [0, 15.7, 0], [-0.6, 0, 19.4]], "electronic_permittivity_tensor": [[5.7, 0, -0.05], [0, 5.54, 0], [-0.05, 0, 5.81]], "born_charges_e": [{"site": "Ba1", "mean": 2.56, "tensor": [[2.32, -0.03, -0.06], [-0.05, 2.51, -0.25], [0.07, -0.19, 2.85]]}, {"site": "Ba2", "mean": 2.8, "tensor": [[2.67, -0.05, 0.04], [-0.11, 2.99, 0.23], [0, 0.01, 2.73]]}, {"site": "Ta", "mean": 3.41, "tensor": [[3.8, -0.03, -0.06], [0.14, 2.96, 0.47], [-0.12, -0.09, 3.48]]}, {"site": "N1", "mean": -2.93, "tensor": [[-4.72, 0, 2.01], [0, -1.13, 0], [1.94, 0, -2.94]]}, {"site": "N2", "mean": -2.8, "tensor": [[-3.96, 0, -1.77], [0, -1.49, 0], [-1.46, 0, -2.95]]}, {"site": "N3", "mean": -2.89, "tensor": [[-2.29, -0.47, 0.04], [-0.34, -4.0, 0.61], [-0.02, 0.76, -2.37]]}, {"site": "N4", "mean": -3.01, "tensor": [[-2.16, 0.12, -0.09], [0.16, -3.14, 1.07], [-0.17, 1.08, -3.74]]}], "infrared_active_frequencies_cm-1": [50, 54, 72, 73, 84, 95, 103, 103, 110, 110, 121, 134, 139, 141, 162, 186, 195, 239, 254, 272, 295, 300, 314, 337, 378, 396, 444, 659, 675, 679, 737, 800, 941], "permittivity_that_each_adds": [0.82, 0.03, 0.4, 1.48, 1.01, 0.03, 2.39, 0.07, 0.02, 0.85, 0.88, 0.64, 0.47, 0.0, 0.49, 0.03, 0.11, 0.28, 0.08, 0.05, 0.6, 0.0, 0.47, 0.02, 0.06, 0.01, 0.11, 0.01, 0.49, 0.53, 0.42, 0.0, 0.02], "other_optical_frequencies_cm-1": [41, 52, 57, 68, 68, 76, 92, 97, 99, 103, 108, 117, 119, 124, 137, 138, 146, 171, 184, 201, 244, 256, 258, 323, 324, 338, 347, 371, 371, 439, 647, 654, 733, 750, 790, 948], "highest_polar_longitudinal_frequency_cm-1": 950}, "structure": {"cell": {"a": 6.171, "b": 11.853, "c": 13.303, "beta": 91.19}, "sites": [["Ba", "8f", 0.2435, 0.1141, 0.4238], ["Ba", "8f", 0.2495, 0.1977, 0.859], ["Ta", "8f", 0.2403, 0.4972, 0.3336], ["N", "4e", 0, 0.0072, 0.25], ["N", "4e", 0, 0.5599, 0.25], ["N", "8f", 0.1911, 0.3428, 0.3713], ["N", "8f", 0.2255, 0.0903, 0.0503]], "relaxed_in": "r²SCAN", "starting_structure": "a calculated one from the Materials Project"}, "ground_state": {"method": "r²SCAN", "program": "dft", "energy_above_hull_meV_per_atom": 0, "magnetic_order": "none"}, "notes_on_the_results": {"notes": ["The k-mesh may be coarse for the vibrations. It wasn't refined further, since a small error in their forces would change the static permittivity by under 4%.", "Of the 12.9 that the ions add to the mean permittivity, 2.39 comes from the vibration at 103 cm⁻¹ (kinetic energy 54% Ba, 24% Ta and 22% N) and 1.48 from that at 73 cm⁻¹ (86% Ba). The lowest vibration that adds 0.1 or more is at 50 cm⁻¹ (77% Ba and 18% Ta), and adds 0.82. The polar vibrations' mean frequency, weighted by what each adds and taken over inverse squares, is 99 cm⁻¹.", "The lowest optical vibration's kinetic energy is 54% Ba and 38% Ta, and the highest one's 99% N.", "The structure's symmetry forbids piezoelectricity."], "on_the_method": {"known_error": "In our tests against measurements, in r²SCAN, electronic permittivities over 5, in transition metals' compounds, were typically 16% too high (12 crystals), and static ones under 20 in those compounds were 13% off (10, mostly measured at room temperature)."}}, "run_times": {"this_property": ["r²SCAN DFPT Γ-point phonons, permittivity and Born charges with their ground state (24 atoms, 30 k-points, further k-points of its own for the field's response): 85 s on 16 vCPUs (AMD EPYC)."]}}